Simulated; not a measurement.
{"formula": "ScPdZnIn", "space_group": "F-43m", "property": "plasma frequency and Fermi velocity", "method": {"name": "r²SCAN", "program": "The DFT code and BoltzTraP2 26.3.1", "known_error": "In our tests on 28 metals, its plasma frequencies missed the measured ones by 13% in the median and were mostly too high, most of all in the magnets Fe and FeSn, at 1.7 and 2.6 times the measured."}, "notes": ["BoltzTraP2 interpolated the bands from 256 irreducible k-points. The sums over the Fermi surface are at 300 K, without spin–orbit coupling. The plasma frequency is Drude's, unscreened. All electrons are taken to have one mean free path λ, which isn't calculated. Correlations that make electrons heavier are left out."], "structure": {"cell": {"a": 6.546}, "sites": [["Sc", "4a", 0, 0, 0], ["Pd", "4c", 0.25, 0.25, 0.25], ["Zn", "4d", 0.75, 0.75, 0.75], ["In", "4b", 0.5, 0.5, 0.5]], "relaxed_in": "r²SCAN", "starting_structure": "a calculated one from the Alexandria database"}, "values": {"plasma_frequency_eV": 4.89, "rms_fermi_velocity_1e5_m_per_s": 6.32, "resistivity_times_mean_free_path_1e-16_ohm_m2": 13.6}, "ground_state": {"method": "r²SCAN", "program": "dft", "energy_above_hull_meV_per_atom": 27, "magnetic_order": "none"}, "notes_on_the_results": {"notes": ["On their own k-mesh, these sums have 0.40 states per eV and atom at the Fermi level."]}, "run_times": {"this_property": ["r²SCAN single point with band energies, 5 runs (4 atoms, 9×9×9 k-mesh): from 7 s (bands at 45 k-points) to 14 s (bands at 320 k-points) on 4 vCPUs (AMD EPYC), summing to 52 s.", "BoltzTraP2, band interpolation and Boltzmann transport, 3 runs (4 atoms, 4 bands): from 9 s (45 irreducible k-points) to 9 s (256 irreducible k-points) on 4 vCPUs (Intel Xeon), summing to 27 s.", "Together these used 5.3 vCPU-minutes."]}}